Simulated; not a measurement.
{"formula": "Cr2MoO8", "space_group": "Cm", "property": "altermagnetism and spin splitting", "method": {"name": "r²SCAN+U+rVV10 (U = 1 eV on Cr and 2.7 eV on Mo)", "program": "our DFT code", "known_error": "Its classing of a given order agreed with a second analysis for all 137 antiferromagnets in our tests, so it is as sure as the calculated order and structure."}, "notes": ["In the calculated order, spins are parallel out to 6.74 Å, and opposed in all of the Cr1–Cr2 pairs at 7.11 Å and in none of the Cr1–Cr1 pairs at 7.27 Å. An element's sites are numbered as they come in the structure. The real crystal's pattern can be another.", "The remaining notes are on the crystal's structure and ground state.", "In our tests on oxides, the gap in r²SCAN with a U missed measured ones by 0.5 eV on average, and was about as often too wide as too narrow.", "r²SCAN+U+rVV10 can choose the wrong magnetic order, or give one to a crystal that really has none."], "structure": {"cell": {"a": 18.214, "b": 3.637, "c": 4.377, "beta": 91.38}, "sites": [["Cr", "2a", 0, 0, 0], ["Cr", "2a", 0.3846, 0, 0.753], ["Mo", "2a", 0.1914, 0, 0.7926], ["O", "2a", 0.0028, 0, 0.3536], ["O", "2a", 0.0897, 0, 0.8667], ["O", "2a", 0.1907, 0, 0.407], ["O", "2a", 0.294, 0, 0.8784], ["O", "2a", 0.3827, 0, 0.3996], ["O", "2a", 0.4835, 0, 0.8944], ["O", "2a", 0.6919, 0, 0.9004], ["O", "2a", 0.901, 0, 0.8605]], "relaxed_in": "r²SCAN+U+rVV10 (U = 1 eV on Cr and 2.7 eV on Mo)", "starting_structure": "a calculated one from the Alexandria database"}, "values": {"is_altermagnet": false, "largest_spin_moment_within_a_sphere_μB": 0.79}, "ground_state": {"method": "r²SCAN+U+rVV10", "program": "our DFT code", "energy_above_hull_meV_per_atom": 97, "magnetic_order": "antiferromagnetic"}, "repeats": [{"of": "an analysis of altermagnetism", "report": ["VASP calculated it again in r²SCAN+U+rVV10, from its magnetic order and with no atom moved. The largest moment in an atom's sphere is 0.79 μB, where it was 0.79.", "Spin symmetry: it isn't an altermagnet, since a translation takes one spin's atoms to the other's, which makes the two spins' bands the same at every k-point. None of the orders that the ground state searched is one.", "VASP made no search of its own for magnetic orders."], "run_times": {"this_calculation": ["Our DFT code, r²SCAN+U+rVV10 single point, 3 runs (22 atoms, spin-polarised): from 8 s (30 k-points) to 23 s (120 k-points) on 16 vCPUs (AMD EPYC), summing to 43 s.", "Our DFT code, r²SCAN+U+rVV10 single point (22 atoms, 25 k-points, spin-polarised, light settings): 25 s on 4 vCPUs (AMD EPYC).", "Our DFT code, r²SCAN+U+rVV10 search for the lowest filling of the orbitals, 2 runs (22 atoms, 12 k-points, spin-polarised, light settings): 35 to 43 s each on 4 vCPUs (AMD EPYC)."]}}], "notes_on_the_results": {"notes": ["It isn't an altermagnet, since a translation takes one spin's atoms to the other's, which makes the two spins' bands the same at every k-point. None of the orders that were searched is one."]}}